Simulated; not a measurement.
{"formula": "Fe2Co2Ni3", "space_group": "C2/m", "property": "plasma frequency and Fermi velocity", "method": {"name": "r²SCAN", "program": "The DFT code and BoltzTraP2 26.3.1", "known_error": "In our tests on 28 metals, its plasma frequencies missed the measured ones by 13% in the median and were mostly too high, most of all in the magnets Fe and FeSn, at 1.7 and 2.6 times the measured."}, "notes": ["BoltzTraP2 interpolated the bands from 5440 irreducible k-points. The sums over the Fermi surface are at 300 K, without spin–orbit coupling. The plasma frequency is Drude's, unscreened. All electrons are taken to have one mean free path λ, which isn't calculated. Correlations that make electrons heavier are left out.", "These are the figures of the magnetic order that is given, and can change much with that order.", "The remaining notes are on the crystal's structure and ground state.", "r²SCAN puts the magnetic metals Cr, Fe and Co too low in energy beside many of their compounds, so one that has been made can seem unstable, most of all where that element is among its competing phases.", "r²SCAN can give a metal moments that are too large, or that the real one lacks, and can choose the wrong order."], "structure": {"cell": {"a": 8.5, "b": 3.115, "c": 5.924, "beta": 99.33}, "sites": [["Fe", "4i", 0.4302, 0, 0.2785], ["Co", "4i", 0.1436, 0, 0.4297], ["Ni", "2a", 0, 0, 0], ["Ni", "4i", 0.2843, 0, 0.8572]], "relaxed_in": "r²SCAN", "starting_structure": "a calculated one from the Alexandria database"}, "values": {"plasma_frequency_eV": 6.07, "rms_fermi_velocity_1e5_m_per_s": 4.23, "resistivity_times_mean_free_path_1e-16_ohm_m2": 9.04, "lowest_plasma_frequency_eV": 5.94, "highest_plasma_frequency_eV": 6.21, "resistivity_times_mean_free_path_along_best_axis_1e-16_ohm_m2": 8.55, "resistivity_times_mean_free_path_along_worst_axis_1e-16_ohm_m2": 9.95, "spin_polarisation_of_current_percent": 81}, "ground_state": {"method": "r²SCAN", "program": "dft", "energy_above_hull_meV_per_atom": 87, "magnetic_order": "ferromagnetic"}, "notes_on_the_results": {"notes": ["The plasma frequency is 6.21 eV at 5° from [101], 6.04 at 24° from c and 5.94 along b, with a root mean square of 6.07.", "The resistivity times λ is 8.55 × 10⁻¹⁶ Ω m² at 5° from [101], 8.73 along b and 9.95 at 15° from [10−1], with a harmonic mean of 9.04.", "The mean plasma frequency is 5.77 eV for the majority spin and 1.87 eV for the minority spin, which add in squares. In these sums the two spins have 0.14 and 0.73 states per eV and atom, with root-mean-square velocities of 10.2 and 1.42 × 10⁵ m/s. With one relaxation time, the current's spin polarisation is 81%, in favour of the majority spin."]}, "run_times": {"this_property": ["r²SCAN single point with band energies, 21 runs (7 atoms, 1,296 k-points, spin-polarised): from 20 s (bands at 494 k-points) to 34 s (bands at 495 k-points) on 16 vCPUs, summing to 9.7 min.", "BoltzTraP2, band interpolation and Boltzmann transport, 3 runs (7 atoms, 12 bands): from 24 s (757 irreducible k-points) to 45 s (1,990 irreducible k-points) on 4 vCPUs (AMD EPYC), summing to 95 s.", "BoltzTraP2, band interpolation and Boltzmann transport (7 atoms, 12 bands, 5,440 irreducible k-points): 97 s on 32 vCPUs (AMD EPYC).", "Together these used 3.6 vCPU-hours."]}}